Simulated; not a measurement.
{"subject": "Diffusion of one C adatom on bare ZrN(100)", "series": ["Adatoms on bare ZrN(100), in which the adatom changes", "C adatoms on bare faces of compounds and semiconductors, in which the substrate changes"], "substrate": "The cell has Zr₃₆N₃₆ and one adatom, in 9.71 × 9.71 Å at 90°, and is 22.4 Å high. The slab was cut from the bulk crystal, with 4 atomic layers. The lowest 2 are held at the bulk's places. Its lattice constants are r²SCAN+rVV10's. The clean slab was relaxed in each semilocal method, also from one random shake, which found nothing lower by over 0.02 eV.", "method": {"r²SCAN+rVV10": "Plane-wave PAW in the DFT code, with a cutoff of 510 eV (the middle of a smooth one), 3 × 3 k-points centred on Γ, Gaussian smearing of 0.15 eV extrapolated to zero, and a dipole correction. Sites and saddles were run without spin, unless a test of each found a lower magnetic state. Each site and saddle is converged to 0.03 eV/Å on DFT's own forces, and each saddle's DFT curvature along its path is negative or nearly zero, unless a doubt says otherwise. Forces had an SCF tolerance of 1e-6 eV an atom, which is looser than the default. Each energy had the default, and the program's search for lower electronic states.", "rev-vdW-DF2": "Converged in the same way in the same cell, with a cutoff of 510 eV. Its points began at r²SCAN+rVV10's, and it had no search of its own for other sites or paths.", "RPBE": "Converged in the same way in the same cell, with a cutoff of 510 eV. Its points began at r²SCAN+rVV10's, and it had no search of its own for other sites or paths.", "search": "The learned potential PET-MAD-S v1.6.0 and then PET-OMat-S v1.0.0, corrected to this case's 11 r²SCAN+rVV10 points, proposed the structures. From 6 unlike places it found 1 site and traced 1 path between sites. Exchange with the surface's atoms isn't covered. Every energy here is DFT's, but which sites a saddle joins, and the stability of each point in other directions, rest on that corrected potential.", "left_out": "The energies have no zero-point or thermal part, and no spin–orbit coupling. The cell is neutral, and the surface has no defects but those named."}, "known_errors": ["Against 87 measured barriers on flat faces, mostly of metals, r²SCAN+rVV10's median error is 26% (0.08 eV), more often too high than too low, which misses our mark of 20%. Between cases that share an adatom or a substrate and differ by over 0.1 eV, it has the right order in 169 of 186 pairs, with a mean error of 47% of the mean difference. The measurements have errors too, and those of different laboratories sometimes differ severalfold. Only 9 of them aren't on metals (Ge(001), Si(001), TiO2(110), graphene), and there the median error is 31% (0.09 eV), or 26% in PBEsol.", "Against 26 measured adsorption energies of metal atoms, nearly all on metals, r²SCAN+rVV10's median error is 26% (0.53 eV; always guessing the measured median gives 15%), and it binds too strongly in 21. That misses our mark of 10%.", "A harder search from other starts, begun on another potential, was made for 19 random cases of this sort (4 slower ones, on the less symmetric faces above all, had not ended, and may do worse). It changed 1 of 18 barriers by over 0.03 eV (+0.12 eV), and 3 more had a value in only one of the searches. Rearranged structures are only met by chance, and it met one over 0.1 eV below the usual search's lowest in 4 of those cases. In one its lowest site was 0.1 eV (3%) lower.", "Thicker or wider slabs of this sort weren't tried with an adatom."], "meanings": "An adsorption energy is from the clean slab and the free atom, and is negative where the atom binds. A barrier for hopping is the highest saddle on the lowest route that was found from the adatom's lowest site to a copy of it, less that site's energy. A structure counts as rearranged, and not as a site, if an atom of the slab has left its place, or if the adatom lies over 2 Å below where it would touch the slab from above (by covalent radii).", "doubts": ["Some of these results are doubtful; see the notes after them."], "energies_eV": {"barrier for hopping, in the easiest direction": {"r²SCAN+rVV10": 2.06, "rev-vdW-DF2": 1.937, "RPBE": 1.876}, "adsorption energy": {"r²SCAN+rVV10": -6.304, "rev-vdW-DF2": -6.233, "RPBE": -5.781}}, "agreement_between_methods": ["The barrier for hopping spans 0.184 eV among these 3 methods, or 9% of their mean size.", "The adsorption energy spans 0.523 eV among these 3 methods, or 9% of their mean size.", "They agree on the sign of each energy that more than one of them gives."], "rates_per_second": {"about": "At 25, 100, 250 and 400 °C, for crossing one copy of that saddle from the site that its barrier counts from, by transition-state theory with no tunnelling or recrossing. Every method takes r²SCAN+rVV10's prefactors, which treat the adatom alone, on a held slab, as a quantum harmonic oscillator. The prefactors haven't been checked against measurements, and an error of 0.1 eV in a barrier changes a rate 49-fold at 25 °C and 5.6-fold at 400 °C.", "hopping, in the easiest direction": {"prefactor": "1.0e13, 9.6e12, 8.9e12, 8.6e12 (from vibrations of 9.0, 9.1 and 25.2 THz at the site, and 15.3 and 16.7 THz across the saddle)", "r²SCAN+rVV10": "1.6e-22, 1.4e-15, 1.3e-7, 3.2e-3", "rev-vdW-DF2": "1.9e-20, 6.6e-14, 1.9e-6, 2.7e-2", "RPBE": "2.0e-19, 4.4e-13, 7.5e-6, 7.7e-2", "fastest_over_slowest": "1.3e3, 3.1e2, 59, 24"}}, "routes_in_r²SCAN+rVV10": {"barrier for hopping, in the easiest direction": "Routes of this height span the whole plane. On the corrected potential one of them has 1 move, of 3.2 Å, and advances by (-3.2, 0.0) Å."}, "sites_and_saddles_in_r²SCAN+rVV10": {"lowest site": {"nearest_neighbours_A": "1 N at 1.38, 4 Zr at 2.52", "height_over_the_clean_slab's_outermost_atom_A": 1.05, "most_displaced_atom_of_the_slab": "N, by 0.33 Å", "adatom's_Bader_charge_e": -0.64, "adatom's_Hirshfeld_moment_muB": 0.0, "change_in_the_work_function_eV": 0.48, "atoms_around_the_adatom_A": "C 0.00 0.00 0.00; N 0.00 0.00 -1.38; Zr 1.61 1.61 -1.08; Zr -1.61 1.61 -1.08; Zr -1.61 -1.61 -1.08; Zr 1.61 -1.61 -1.08; Zr 0.00 0.00 -3.42; N 0.00 3.25 -1.09; N 3.25 0.00 -1.09; N -3.25 0.00 -1.09; N 0.00 -3.25 -1.09; N 1.62 1.62 -3.31; N -1.62 -1.62 -3.31; N -1.62 1.62 -3.31; N 1.62 -1.62 -3.31"}, "saddle of the hop": {"energy_over_the_lowest_site_eV": 2.06, "nearest_neighbours_A": "2 Zr at 2.14", "height_over_the_clean_slab's_outermost_atom_A": 1.45, "most_displaced_atom_of_the_slab": "N, by 0.17 Å", "adatom's_Bader_charge_e": -1.01, "adatom's_Hirshfeld_moment_muB": 0.0, "change_in_the_work_function_eV": 0.82, "adatom's_rough_share_of_the_motion_along_the_path": 0.91, "atoms_around_the_adatom_A": "C 0.00 0.00 0.00; Zr 0.00 1.59 -1.43; Zr 0.00 -1.59 -1.43; N -1.76 0.00 -1.53; N 1.76 0.00 -1.53; N -1.62 -3.25 -1.47; N -1.62 3.25 -1.47; N 1.62 -3.25 -1.47; N 1.62 3.25 -1.47; Zr -3.25 -1.63 -1.59; Zr -3.25 1.63 -1.59; Zr 3.25 1.63 -1.59; Zr 3.25 -1.63 -1.59; N 0.00 1.62 -3.75; N 0.00 -1.62 -3.75; Zr -1.59 0.00 -3.77; Zr 1.59 0.00 -3.77"}}, "clean_surface": {"work_function_eV": {"r²SCAN+rVV10": 2.27, "rev-vdW-DF2": 2.72, "RPBE": 2.16}, "top_layer's_d_band_centre_from_the_Fermi_level_eV": {"r²SCAN+rVV10": {"Zr": 1.39}}}, "free_atom": {"moment_muB": {"r²SCAN+rVV10": 2.0, "rev-vdW-DF2": 2.0, "RPBE": 2.0}}, "notes_on_the_results": {"doubts": ["For the lowest site, saddle of the hop and clean slab, the program warned in r²SCAN+rVV10 that some electron density remains in the middle of the vacuum.", "For the lowest site, saddle of the hop and clean slab, the program warned in rev-vdW-DF2 that some electron density remains in the middle of the vacuum.", "For the lowest site, saddle of the hop and clean slab, the program warned in RPBE that some electron density remains in the middle of the vacuum."]}, "run_times": ["r²SCAN+rVV10 relaxation of a clean slab (72 atoms): 314 s on 16 vCPUs (AMD EPYC).", "search for sites and paths on the learned potential PET-MAD-S v1.6.0 (73 atoms): 58 s on 8 vCPUs (AMD EPYC).", "r²SCAN+rVV10 single points that steer the search in the DFT code (73 atoms): 15 s on one H100.", "search for sites and paths on the learned potential PET-OMat-S v1.0.0, corrected to the DFT points so far, 2 runs (73 atoms): 124 to 175 s each on 8 vCPUs (AMD EPYC).", "r²SCAN+rVV10 points that settle a minimum, and its search for lower states, in the DFT code (73 atoms): 37 s on one H100.", "r²SCAN+rVV10 points that settle a saddle, and its search for lower states, in the DFT code (73 atoms): 42 s on one H100.", "r²SCAN+rVV10 single point of a clean slab, with the search for lower states, in the DFT code (72 atoms): 300 s on 16 vCPUs (AMD EPYC).", "r²SCAN+rVV10 states of a free atom in the DFT code (1 atoms): 70 s on 8 vCPUs (Intel Xeon).", "r²SCAN+rVV10 single points for the adatom's vibrations in the DFT code, 2 runs (73 atoms): 21 s each on one H100.", "rev-vdW-DF2 relaxation of a clean slab, 2 runs (72 atoms): 18 to 188 s each on 16 vCPUs (AMD EPYC).", "rev-vdW-DF2 single point of a clean slab, with the search for lower states, in the DFT code (72 atoms): 168 s on 16 vCPUs (AMD EPYC).", "rev-vdW-DF2 states of a free atom in the DFT code (1 atoms): 228 s on 8 vCPUs (AMD EPYC 9755).", "rev-vdW-DF2 points that settle a minimum, and its search for lower states, in the DFT code (73 atoms): 29 s on one H100.", "rev-vdW-DF2 points that settle a saddle, and its search for lower states, in the DFT code (73 atoms): 99 s on one H100.", "RPBE relaxation of a clean slab, 2 runs (72 atoms): 15 to 161 s each on 16 vCPUs (AMD EPYC).", "RPBE single point of a clean slab, with the search for lower states, in the DFT code (72 atoms): 232 s on 16 vCPUs (AMD EPYC).", "RPBE states of a free atom in the DFT code (1 atoms): 128 s on 8 vCPUs (AMD EPYC 9755).", "RPBE points that settle a minimum, and its search for lower states, in the DFT code (73 atoms): 27 s on one H100.", "RPBE points that settle a saddle, and its search for lower states, in the DFT code (73 atoms): 31 s on one H100."]}